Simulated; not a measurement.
{"material": "amorphous Si₅₄Al₂₆Y₁₄B₆ oxynitride with 45% N", "nominal_atomic_percent": {"Al": 10.63, "B": 2.45, "N": 26.59, "O": 32.5, "Si": 22.09, "Y": 5.73}, "how_its_cells_were_made": "The learned potential PET-MAD-S 1.6 cooled 6 melts of about 101 atoms (starting temperature 4000 to 4400 K) at 110 to 120 K/ps, with its pressure corrected to DFT's, to 45% of their starting temperature, and then to 300 K in a few ps. VASP, in r²SCAN+rVV10 without spin, then relaxed each glass's atoms and volume at 0 K. Springs kept the hot anions from pairing. So fast a quench leaves more disorder than a real glass has, and the composition may really crystallise or unmix.", "cell": "Number 6 of 6. One cell's values scatter about the glass's.", "atoms_in_the_cell": {"Al": 11, "B": 3, "N": 27, "O": 32, "Si": 22, "Y": 5}, "structure": {"method": "A learned potential's quench, last relaxed in r²SCAN+rVV10 by our DFT code.", "cubic_cell_side_angstrom": 10.454, "positions_angstrom": {"Al": [[6.74, 2.2, 2.13], [4.86, 9.98, 2.9], [1.05, 6.4, 1.58], [1.14, 2.93, 2.26], [1.07, 2.85, 5.75], [1.64, 10.07, 6.71], [8.63, 9.43, 4.99], [7.72, 7.19, 8.18], [9.27, 1.72, 2.95], [8.42, 0.4, 7.78], [8.64, 6.83, 1.01]], "B": [[1.98, 4.38, 9.37], [3.62, 8.6, 7.85], [6.19, 9.0, 4.79]], "N": [[7.49, 9.13, 8.18], [1.38, 2.97, 9.22], [5.25, 1.31, 2.98], [10.3, 6.78, 0.16], [7.42, 6.91, 10.04], [8.64, 5.29, 5.08], [5.77, 4.81, 9.24], [1.18, 4.82, 2.46], [6.57, 6.15, 7.0], [0.49, 2.19, 3.95], [4.67, 9.5, 8.44], [8.55, 5.13, 1.92], [2.64, 2.51, 6.75], [9.45, 6.65, 7.84], [9.42, 4.24, 9.64], [3.73, 5.39, 6.9], [3.06, 4.87, 10.1], [10.24, 3.56, 6.94], [6.49, 5.5, 3.98], [7.86, 2.87, 3.55], [8.7, 8.51, 1.93], [3.7, 5.9, 3.44], [9.86, 10.24, 3.62], [7.11, 9.94, 4.03], [3.08, 9.95, 0.09], [2.94, 7.48, 8.51], [1.25, 5.38, 8.52]], "O": [[7.6, 3.22, 6.65], [5.14, 3.51, 7.16], [5.67, 0.65, 10.27], [1.38, 6.84, 6.25], [7.14, 7.91, 5.19], [4.96, 8.66, 4.12], [0.49, 8.91, 7.56], [0.75, 9.68, 1.3], [5.83, 5.96, 1.5], [7.38, 3.0, 0.61], [9.87, 2.72, 1.51], [4.61, 3.07, 4.91], [2.93, 3.17, 2.99], [3.11, 9.74, 2.69], [6.6, 1.0, 7.69], [3.14, 8.95, 6.62], [4.82, 7.13, 10.13], [0.54, 0.99, 6.15], [1.88, 1.51, 1.54], [8.5, 0.35, 6.07], [7.95, 0.77, 1.92], [9.32, 1.58, 8.72], [0.78, 7.7, 2.9], [2.2, 4.27, 5.11], [9.69, 8.15, 5.46], [1.73, 9.89, 4.86], [5.76, 9.83, 5.95], [2.38, 7.28, 0.72], [6.09, 9.29, 1.81], [1.94, 0.39, 8.29], [3.9, 1.82, 9.06], [5.32, 3.75, 2.45]], "Si": [[6.03, 5.98, 10.36], [2.33, 6.19, 7.46], [4.42, 2.69, 3.33], [7.12, 6.26, 5.37], [10.18, 3.0, 8.61], [4.19, 0.3, 9.64], [2.47, 4.74, 3.52], [6.09, 9.88, 7.51], [8.84, 4.12, 6.28], [5.21, 5.41, 2.88], [2.42, 1.96, 8.32], [10.26, 8.97, 2.49], [5.35, 5.11, 7.63], [7.98, 4.64, 3.51], [10.39, 7.57, 6.75], [3.68, 3.73, 6.2], [10.18, 5.8, 9.18], [8.83, 3.83, 0.8], [3.28, 6.53, 10.05], [2.28, 10.44, 1.46], [7.56, 9.7, 2.43], [0.6, 0.59, 4.56]], "Y": [[6.68, 1.65, 5.35], [6.14, 2.64, 9.13], [1.25, 8.78, 9.71], [2.83, 8.02, 4.35], [6.2, 8.87, 10.2]]}}, "density": {"method": "The volume that VASP's r²SCAN+rVV10 gave after the learned potential's quench.", "known_error": "It was 4% from the measured density (root mean square) in 45 oxide glasses and dense films.", "g_per_cm3": 3.32}, "thermal_conductivity": {"method": "Calculated by the harmonic theory of Allen and Feldman, in r²SCAN+rVV10 without spin, by our plane-wave PAW DFT code. That relaxed the cell's atoms again at its volume, to 0.003 eV/Å, and found its force constants by perturbation theory, at 500 eV and Γ. They were interpolated to 4×4×4 wavevectors, with the long-ranged forces of the Born charges. A mode's diffusivity sums its couplings to the others by the heat flux, and we gave that sum's delta function a Gaussian's standard deviation of 1.6 meV, which is four spacings of the lower half of the modes. The modes have Bose–Einstein statistics, and the structure is frozen at every temperature. Anharmonicity, the long free paths of sound waves, any electrons' heat and a film's interfaces are left out.", "known_error": "It usually reads low, and it failed its check on films. For about 55 bulk oxide glasses at room temperature, it gave a median 0.8 of the measured value, and 0.65 to 1.1 for eight in ten. About a quarter of those were measured as diffusivities, which we multiplied by our own heat capacities. For 19 oxide and nitride films the median was 0.8 too, but that range was 0.5 to 1.6, and it predicted the changes between one laboratory's films no better than assuming none. In–Zn and In–Ga–Zn oxides read 0.45 to 0.75, and no oxide of Hf or Zr could be checked. Other temperatures are nearly unchecked, and the cold values can be much lower still, as Si₃N₄'s was at 100 K.", "at_300_k_w_per_m_k": 1.05, "along_x_y_and_z_at_300_k_w_per_m_k": [1.08, 1.04, 1.03], "by_temperature_w_per_m_k": {"100 K": 0.41, "150 K": 0.641, "200 K": 0.818, "250 K": 0.95, "300 K": 1.05, "400 K": 1.18, "500 K": 1.26, "600 K": 1.31}}, "dielectric_response": {"method": "Perturbation theory in r²SCAN+rVV10 by our DFT code, on a shifted 2×2×2 mesh, with the ions' part from the harmonic modes at Γ. One soft mode can dominate that part in a cell.", "known_error": "These weren't themselves checked against measurements. In 356 oxide cells both constants were a median 2% above those of a method in VASP, whose static constant erred by about 25% against measured oxides. That one was 1.6 to 1.8 times too high for five of nine films with much La or Zr, and only 0.4 to 0.6 of the four highest measured constants, those of Nb₂O₅, SrTa₂O₆, LaLuO₃ and a bismuth borate.", "electronic_dielectric_constant": 3.5, "static_dielectric_constant": 8.89, "mean_born_charges_e": {"Al": 2.82, "B": 2.13, "N": -2.29, "O": -1.99, "Si": 3.15, "Y": 3.78}}, "run_times": ["r²SCAN+rVV10 relaxation, perturbation theory with a field and Allen–Feldman sums in our DFT code (100 atoms): 234 s on 16 vCPUs (AMD EPYC)."]}